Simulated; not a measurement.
{"formula": "Sc4TiIn3", "space_group": "I4/mmm", "property": "magnetic moments under pressure", "method": {"name": "r²SCAN, from cells of slightly less and more volume with the shape and atoms relaxed, at 0 K", "program": "dft", "known_error": "In our tests of r²SCAN on three strongly magnetic metals, the net moment's fall with pressure was within 12% of the measured one in two of them, but three times too small in YFe₂, and in 29 crystals whose d ln m/d ln V was 1 or more, another meta-GGA found no magnetic order in half, and typically differed by a factor of two in the rest."}, "notes": ["The remaining notes are on the crystal's structure and ground state.", "r²SCAN can give a metal moments that are too large, or that the real one lacks, and can choose the wrong order."], "caution": "The crystal's structure or ground state is in some doubt; see the notes after the results.", "values": {"log_moment_slope_with_log_volume": 0.4, "hydrostatic_bulk_modulus_GPa": 74.8}, "structure": {"cell": {"a": 4.95, "c": 14.412}, "sites": [["Sc", "8g", 0, 0.5, 0.1247], ["Ti", "2a", 0, 0, 0], ["In", "2b", 0, 0, 0.5], ["In", "4e", 0, 0, 0.2438]], "relaxed_in": "r²SCAN", "starting_structure": "a calculated one from the Alexandria database"}, "ground_state": {"method": "r²SCAN", "program": "dft", "energy_above_hull_meV_per_atom": 6, "magnetic_order": "antiferromagnetic", "kind_of_order_is_decided_in_this_method": false}, "notes_on_the_results": {"notes": ["With 2% less and more volume (steps of 0.02 in ln V), and the shape and atoms relaxed, in the same magnetic order, the pressure changes by +1.56 and −1.43 GPa, which is a bulk modulus of 74.8 GPa. Each 1% of volume changes a by 0.34% and c by 0.32%.", "The integral of the spin density's size, which is 0.59 μB per atom, changes by −0.85% when squeezed and by +0.77% when stretched, so d ln m/d ln V is 0.40.", "The remaining notes are on the crystal's structure and ground state.", "The magnetic order is undecided, since the lowest states are too close to rank with confidence."]}, "run_times": {"this_property": ["r²SCAN relaxation in a fixed cell, 5 runs (16 atoms, 256 k-points, spin-polarised): from 23 s (1 step) to 34 s (3 steps) on 16 vCPUs (AMD EPYC), summing to 2.4 min."]}}